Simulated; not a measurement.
{"formula": "Ag2RuF6", "space_group": "C2/m", "property": "band gap", "method": {"name": "HSE06, without phonons or spin–orbit coupling", "program": "dft", "known_error": "In our one test on a magnet of a 4d or 5d metal HSE06's gap was about 2 eV wider than the measured one, and in 44 magnetic insulators of 3d metals it missed by 0.7 eV on average."}, "notes": ["Whether the gap is direct is judged in the zone of the magnetic cell, which is twice as large as the crystal's primitive cell and folds its bands.", "The remaining notes are on the crystal's structure and ground state.", "r²SCAN can choose the wrong magnetic order, or give one to a crystal that really has none."], "caution": "The crystal's structure or ground state is in some doubt; see the notes after the results.", "values": {"band_gap_eV": 2.4, "gap_type": "indirect", "least_direct_gap_eV": 2.44}, "structure": {"cell": {"a": 5.8, "b": 9.318, "c": 4.917, "beta": 94.96}, "sites": [["Ag", "4g", 0, 0.3472, 0], ["Ru", "2c", 0, 0, 0.5], ["F", "4i", 0.2637, 0, 0.2989], ["F", "8j", 0.1436, 0.1479, 0.7407]], "relaxed_in": "r²SCAN", "starting_structure": "a calculated one, made by putting other elements into a structure from the Materials Project or the Crystallography Open Database and relaxing it with the learned potential PET-OMat"}, "ground_state": {"method": "r²SCAN", "program": "dft", "energy_above_hull_meV_per_atom": 0, "band_gap_eV": 0.65, "magnetic_order": "antiferromagnetic", "kind_of_order_is_decided_in_this_method": false}, "notes_on_the_results": {"notes": ["The remaining notes are on the crystal's structure and ground state.", "The magnetic order is undecided, since the lowest states are too close to rank with confidence.", "The gap depends on the order: in r²SCAN and on the same k-points, another state, with a net moment of 2.0 μB per formula unit, has a gap that is 0.12 eV narrower.", "The ground state leaves out spin–orbit coupling, which is strong on Ru, and can change or remove the moments, and with them the order and any gap."]}, "run_times": {"this_property": ["HSE06 single point with band energies (18 atoms, 32 k-points, bands at 6 k-points, spin-polarised): 73 s on 16 vCPUs (AMD EPYC)."]}}